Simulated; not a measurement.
{"title": "SiH₃* → SiH₃(g), at a surface C atom at a step's edge on otherwise H-covered 4H-SiC(0001) with bilayer steps", "sort": "desorption of a radical", "process": "epitaxy on 4H-SiC from the vapour, or its doping, pretreatment or contamination", "equation": "SiH₃* → SiH₃(g)", "surface": "H-covered 4H-SiC(0001) with bilayer steps: the face that ends in Si, with a strip of the top bilayer, four zigzag chains wide, that runs along ⟨11-20⟩ and repeats every eight. The slab is two atomic layers thinner between the strips. The site is at the edge that ends in atoms with one dangling bond each. At the other edge, a top atom of Si is bonded to the lower terrace, and one of C bears two H. The terraces are far narrower than an off-axis wafer's, and only one of the polytype's two sorts of bilayer is on top. Each dangling bond bears H, except at the reacting site. The site is two neighbouring atoms of a step's edge (C and C), of which the first bears SiH₃ and the second H. The step takes place at the first of those two atoms. In the equation, * marks a group on the surface.", "series": [{"series": "desorption of a radical, as the face changes (reaction: SiH₃* → SiH₃(g); crystal: 4H-SiC; cover of the other sites: H; other atom's group: H)", "what_changes": "the face", "here": "(0001) with bilayer steps, at a surface C atom at a step's edge"}, {"series": "desorption of a radical, as the reaction changes (crystal: 4H-SiC; face: (0001) with bilayer steps; cover of the other sites: H; other atom's group: H; at a surface C atom at a step's edge)", "what_changes": "the reaction", "here": "SiH₃* → SiH₃(g)"}], "method": {"slab": "The slab has 6 atomic layers, and was built at the bulk's r²SCAN+rVV10 lattice constants. Its lowest two layers are held, as is the underside's ending of H. The top's reconstruction and cover were chosen, and weren't tested against others. For this record DFT relaxed all but the 96 held atoms of the slab's 227 (Si₈₁C₈₀H₆₆), in a periodic cell of 12.30 by 21.30 Å at 90° (2.62 nm²) that is 22.5 Å high.", "dft": "Plane-wave PAW DFT in our DFT code, with a cutoff of 510 eV (around which the plane waves fade out), the single k-point (0.25, 0.25), Gaussian smearing of 0.02 eV and a dipole correction. Each gas is one molecule in a box, at the same cutoff. Structures were converged on r²SCAN+rVV10's own forces, to 0.03 eV/Å unless a doubt says otherwise, by our optimiser, in which a learned potential only chooses the next point. Each energy is then a single point with a search for lower electronic states, magnetic ones included. The values in HSE06-D3(BJ), rev-vdW-DF2, RPBE and ωB97M-V are such single points on r²SCAN+rVV10's structures, and not those methods' own minima or saddles. RPBE has no dispersion term, so can put a state that dispersion binds, as it does a large adsorbed molecule, far too high.", "search": "Where a state's sites or forms were searched, that was done with the potential PET-MAD (PET-MAD-S 1.6, learned from r²SCAN without spin), with D3(BJ) added. DFT relaxed the lowest few, and its lowest is given, passing over any that were seen to have split or swapped atoms. A lower form may exist."}, "known_errors": ["Too few measurements were found to check this sort of step. Against the measured barrier to methyl's desorption from GaAs(001), whose face and coverage needn't be ours, r²SCAN+rVV10 was 0.37 eV too low (19% of its size). On the same structures the error was 0.26 eV (13%) in HSE06-D3(BJ), 0.36 eV (18%) in rev-vdW-DF2, 0.74 eV (38%) in RPBE.", "On our structures, mostly of non-metals, VASP's single points repeated 133 of r²SCAN+rVV10's barriers to 0.008 eV on average (1% of their mean size), and 159 reaction energies to 0.012 eV (1%). A finer k-mesh moved such values by under 0.01 eV on average (under 1%), and by 0.17 eV at most.", "Energies are electronic ones, extrapolated to no smearing, with no zero-point, thermal or entropy terms and no spin–orbit coupling. They hold for this slab and coverage, and the slab's size wasn't varied for this case."], "values": [{"quantity": "desorption energy", "definition": "The energy that it takes to break the C–Si bond and carry the radical to the gas, with the surface relaxed before and after. No path between the two was calculated.", "eV": {"r²SCAN+rVV10": 3.32, "HSE06-D3(BJ)": 3.67, "rev-vdW-DF2": 3.4, "RPBE": 2.7, "ωB97M-V": 3.79}, "agreement": "The slab's 4 methods with dispersion agree on the sign, and span 0.47 eV, or 14% of r²SCAN+rVV10's value. RPBE, without dispersion, has the same sign as r²SCAN+rVV10."}], "states": {"about": "All of these are r²SCAN+rVV10's, unless a key names another method. An atom's number is its place in the cell, and a bonded neighbour is any atom within about 1.3 times the sum of the covalent radii, which at a saddle can be a mere contact. Bader's charges are left out where their basins were doubtful, and on a slab with covalent bonds between like atoms, where their signs can mislead. Löwdin's are on another scale, and are too positive by the electrons that their orbitals miss, as their mean shows. Atoms' moments are Hirshfeld's. A slab's gap and edges are those of the whole thin slab at its k-points, surface states and underside included, so they aren't the material's own. Those points omit Γ, so they can overstate even the slab's gap, and serve only to compare states. Where a molecule has no bound empty level, its LUMO is a state of its box. The dipole is the whole cell's, and is positive where its positive end is on top.", "each": [{"state": "the surface before", "formula": "Si₈₁C₈₀H₆₆", "forms_relaxed_by_dft": 2, "bonded_neighbours_Å": {"C30": "Si14 1.89, Si15 1.89, Si224 1.91, Si46 1.93", "Si224": "H225 1.48, H227 1.48, H226 1.48, C30 1.91"}, "loewdin_charges_e": {"C30": -0.99, "Si224": 0.67, "mean of all atoms": 0.04}, "gap_eV": {"r²SCAN+rVV10": 3.34, "HSE06-D3(BJ)": 3.96}, "band_edges_from_the_vacuum_eV": {"r²SCAN+rVV10": {"highest_filled": -5.98, "lowest_empty": -2.64}, "HSE06-D3(BJ)": {"highest_filled": -6.36, "lowest_empty": -2.4}}, "dipole_e_Å": -2.43, "positions_Å": "Si14 3.06 8.72 12.76; Si15 6.17 8.72 12.75; C30 4.61 9.68 12.24; Si46 4.61 9.78 10.31; Si224 4.62 11.04 13.58; H225 3.42 11.91 13.56; H226 4.61 10.35 14.89; H227 5.83 11.89 13.57"}, {"state": "the surface after", "formula": "Si₈₀C₈₀H₆₃", "forms_relaxed_by_dft": 2, "bonded_neighbours_Å": {"C30": "Si15 1.85, Si14 1.85, Si46 1.85"}, "loewdin_charges_e": {"C30": -0.78, "mean of all atoms": 0.04}, "moments_muB": {"cell": 1.0, "C30": 0.61}, "gap_eV": {"r²SCAN+rVV10": 1.69, "HSE06-D3(BJ)": 2.38}, "band_edges_from_the_vacuum_eV": {"r²SCAN+rVV10": {"highest_filled": -5.94, "lowest_empty": -4.25}, "HSE06-D3(BJ)": {"highest_filled": -6.32, "lowest_empty": -3.94}}, "dipole_e_Å": -2.4, "positions_Å": "Si14 3.06 8.78 12.76; Si15 6.16 8.78 12.76; C30 4.61 9.50 12.06; Si46 4.61 9.75 10.23"}, {"state": "SiH₃ in the gas", "formula": "SiH₃", "bonded_neighbours_Å": {"Si1": "H4 1.48, H2 1.48, H3 1.48"}, "loewdin_charges_e": {"Si1": 0.39, "mean of all atoms": 0.05}, "moments_muB": {"molecule": 1.0, "Si1": 0.86}, "homo_lumo_gap_eV": {"r²SCAN+rVV10": 2.72, "HSE06-D3(BJ)": 3.07}}]}, "run_times": ["relaxations with the learned potential PET-MAD and D3(BJ), 2 runs (223 to 227 atoms): 38 to 103 s each on 8 vCPUs (AMD EPYC).", "r²SCAN+rVV10 relaxation in our DFT code, with the learned potential PET-MAD choosing the steps, 4 runs (223 to 227 atoms): 88 to 361 s each on 16 vCPUs (AMD EPYC).", "r²SCAN+rVV10 single point in our DFT code, with a search for lower electronic states, 4 runs (223 to 227 atoms): 138 to 216 s each on 16 vCPUs (AMD EPYC).", "rev-vdW-DF2 single point in our DFT code, with a search for lower electronic states, 2 runs (223 to 227 atoms): 127 to 140 s each on 16 vCPUs (AMD EPYC).", "RPBE single point in our DFT code, with a search for lower electronic states, 2 runs (223 to 227 atoms): 103 to 130 s each on 16 vCPUs (AMD EPYC).", "HSE06-D3(BJ) single point in our DFT code, with a search for lower electronic states, 2 runs (223 to 227 atoms): 27 to 28 s each on one H200.", "ωB97M-V single point in our DFT code, with a search for lower electronic states, 2 runs (223 to 227 atoms): 77 to 93 s each on one H200.", "r²SCAN+rVV10 relaxation of a molecule in our DFT code, with the learned potential PET-MAD choosing the steps (4 atoms): 36 s on 8 vCPUs (AMD EPYC).", "r²SCAN+rVV10 single point of a molecule in our DFT code, with a search for lower electronic states (4 atoms): 18 s on 8 vCPUs (AMD EPYC).", "rev-vdW-DF2 single point of a molecule in our DFT code, with a search for lower electronic states (4 atoms): 13 s on 8 vCPUs (AMD EPYC).", "RPBE single point of a molecule in our DFT code, with a search for lower electronic states (4 atoms): 8 s on 8 vCPUs (AMD EPYC).", "HSE06-D3(BJ) single point of a molecule in our DFT code, with a search for lower electronic states (4 atoms): 10 s on 8 vCPUs (AMD EPYC).", "ωB97M-V single point of a molecule in our DFT code, with a search for lower electronic states (4 atoms): 64 s on 8 vCPUs (AMD EPYC)."]}